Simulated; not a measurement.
{"formula": "Sn4SbAsTe2", "space_group": "P2/m", "property": "plasma frequency and Fermi velocity", "method": {"name": "r²SCAN+rVV10", "program": "The DFT code and BoltzTraP2 26.3.1", "known_error": "In our tests on 28 metals, its plasma frequencies missed the measured ones by 13% in the median and were mostly too high, most of all in the magnets Fe and FeSn, at 1.7 and 2.6 times the measured."}, "notes": ["BoltzTraP2 interpolated the bands from 14432 irreducible k-points. The sums over the Fermi surface are at 300 K, without spin–orbit coupling. The plasma frequency is Drude's, unscreened. All electrons are taken to have one mean free path λ, which isn't calculated. Correlations that make electrons heavier are left out."], "values": {"plasma_frequency_eV": 6.07, "rms_fermi_velocity_1e5_m_per_s": 8.39, "resistivity_times_mean_free_path_1e-16_ohm_m2": 12.1, "lowest_plasma_frequency_eV": 5.66, "highest_plasma_frequency_eV": 6.34, "resistivity_times_mean_free_path_along_best_axis_1e-16_ohm_m2": 11.2, "resistivity_times_mean_free_path_along_worst_axis_1e-16_ohm_m2": 13.8}, "structure": {"cell": {"a": 7.449, "b": 4.258, "c": 7.585, "beta": 109.12}, "sites": [["Sn", "2m", 0.2658, 0, 0.7732], ["Sn", "2n", 0.2542, 0.5, 0.2307], ["Sb", "1a", 0, 0, 0], ["As", "1e", 0.5, 0.5, 0], ["Te", "1f", 0, 0.5, 0.5], ["Te", "1g", 0.5, 0, 0.5]], "relaxed_in": "r²SCAN+rVV10", "starting_structure": "a calculated one from the Alexandria database"}, "ground_state": {"method": "r²SCAN+rVV10", "program": "dft", "energy_above_hull_meV_per_atom": 45, "magnetic_order": "none"}, "notes_on_the_results": {"notes": ["The plasma frequency is 6.34 eV along b, 6.18 at 7° from the normal to the bc plane and 5.66 at 7° from c, with a root mean square of 6.07. On their own k-mesh, these sums have 0.57 states per eV and atom at the Fermi level.", "The resistivity times λ is 11.2 × 10⁻¹⁶ Ω m² along b, 11.7 at 5° from the normal to the bc plane and 13.8 at 5° from c, with a harmonic mean of 12.1."]}, "run_times": {"this_property": ["r²SCAN+rVV10 single point with band energies, 17 runs (8 atoms, 224 k-points): from 10 s (bands at 100 k-points) to 73 s (bands at 2,542 k-points) on 16 vCPUs (AMD EPYC), summing to 11 min.", "BoltzTraP2, band interpolation and Boltzmann transport, 4 runs (8 atoms, 4 bands): from 10 s (100 irreducible k-points) to 24 s (1,853 irreducible k-points) on 4 vCPUs (AMD EPYC), summing to 57 s.", "BoltzTraP2, band interpolation and Boltzmann transport, 2 runs (8 atoms, 4 bands): 58 s (5,083 irreducible k-points) and 13 min (14,432 irreducible k-points) on 32 vCPUs.", "Together these used 10 vCPU-hours."]}}